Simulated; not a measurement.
{"formula": "Ce2H2IBr3", "space_group": "P3m1", "property": "orbital make-up of the electronic states", "method": {"name": "r²SCAN+rVV10, with Löwdin's projections of the states", "program": "our DFT code", "known_error": "In our tests on 61 crystals, our DFT code and VASP agreed within 0.05 eV on a centre and 1 point on a share nine times in ten, but another choice of orbitals often changes a share by 10 to 60% of itself, and typically moves a centre by 0.1 eV, or by 0.3 for an early metal's d and 0.7 for a metal's p."}, "notes": ["Our DFT code projects the states on free atoms' orbitals, made orthogonal by Löwdin's method, and our own script averages over energy, so counts and shares are approximate.", "A shell's centre is the mean energy of the middle 80% of its filled states, over all its element's atoms, and its marks are the means around their 10% and 90% points. Its count includes its share of the bonds, so a formally empty shell has one too.", "Energies are from the valence-band top, and states are counted down to −12 eV, or −17 for Ce 5d, I 5p and Br 4p. A shell may have gaps between its marks, so its centre is a mean and needn't be a level. Weight in a distant band can pull a mark far out, and the centre too.", "The shares of the highest filled and the lowest empty state are means over any states that are degenerate with them. Those within 0.3 eV can differ, since a flatter band nearby can outweigh that state.", "The rest of the states lies in shells that aren't named, such as most elements' outer s, or in no orbital, as between the atoms. Most metals' empty p shells aren't projected on, so their neighbours' counts and shares take in part of that weight.", "The d shell of Ce is wide enough to take in part of the neighbours' states, so its weight in the filled states can be too high.", "These states are calculated without spin–orbit coupling, which would split Br 4p, Ce 4f and I 5p.", "The remaining notes are on the crystal's structure and ground state.", "r²SCAN leaves the 4f electron of trivalent Ce at the Fermi level, which can make an insulator a metal. A partly filled 4f shell has several states in r²SCAN, and a calculation can end in one that is up to 0.1 eV per atom above the lowest.", "Beside the open 4f shell of trivalent Ce, Eu or Yb, the gap in r²SCAN+rVV10 usually opens at the 4f levels, and was 4 to 8 times too narrow in our tests on five oxides.", "r²SCAN+rVV10 can choose the wrong magnetic order, or give one to a crystal that really has none."], "caution": "The crystal's structure or ground state is in some doubt; see the notes after the results.", "structure": {"cell": {"a": 4.068, "c": 14.344}, "sites": [["Ce", "1a", 0, 0, 0], ["Ce", "1a", 0, 0, 0.4831], ["H", "1b", "1/3", "2/3", 0.4832], ["H", "1c", "2/3", "1/3", 0.9974], ["I", "1b", "1/3", "2/3", 0.8461], ["Br", "1b", "1/3", "2/3", 0.1338], ["Br", "1c", "2/3", "1/3", 0.3486], ["Br", "1c", "2/3", "1/3", 0.6178]], "relaxed_in": "r²SCAN+rVV10", "starting_structure": "a calculated one from the Open Quantum Materials Database"}, "values": {"filled_shells": {"Ce 5d": {"electrons_per_atom": 1.8, "centre_eV": null, "lower_mark_eV": null, "upper_mark_eV": -2.5}, "Ce 4f": {"electrons_per_atom": 1.2, "centre_eV": -0.35, "lower_mark_eV": -2.8, "upper_mark_eV": 0.0}, "H 1s": {"electrons_per_atom": 1.1, "centre_eV": -3.42, "lower_mark_eV": -5.1, "upper_mark_eV": -2.4}, "I 5p": {"electrons_per_atom": 5.2, "centre_eV": -2.9, "lower_mark_eV": -4.3, "upper_mark_eV": -2.0}, "Br 4p": {"electrons_per_atom": 5.3, "centre_eV": -3.83, "lower_mark_eV": -4.9, "upper_mark_eV": -2.9}}, "shares_within_0.3_eV_of_the_valence_band_top_percent": {"Ce 4f": 98, "Br 4p": 1}, "shares_within_0.3_eV_of_the_conduction_band_bottom_percent": {"Ce 4f": 97, "Ce 5d": 1, "Br 4p": 1}, "shares_of_the_highest_filled_state_percent": {"Ce 4f": 99}, "shares_of_the_lowest_empty_state_percent": {"Ce 4f": 97, "Ce 5d": 2, "Br 4p": 1, "the rest": 1}}, "ground_state": {"method": "r²SCAN+rVV10", "program": "our DFT code", "energy_above_hull_meV_per_atom": 1, "magnetic_order": "antiferromagnetic", "kind_of_order_is_decided_in_this_method": false}, "notes_on_the_results": {"notes": ["Part of Ce 5d lies far down, among the s bands, which pull its lower mark down to −9.9 eV, and can pull its centre too, which comes out at −3.86 eV, so neither is given as a value.", "The remaining notes are on the crystal's structure and ground state.", "The magnetic order is undecided, since the states that were compared may fill their orbitals differently."]}, "run_times": {"this_property": ["Our DFT code, r²SCAN+rVV10 single point with density of states (32 atoms, 48 k-points, 224-point k-mesh for the density of states, spin-polarised): 27 min on 16 vCPUs (Intel Xeon)."]}}